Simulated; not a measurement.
{"formula": "BaAg4F12", "space_group": "Im-3m", "property": "plasma frequency and Fermi velocity", "method": {"name": "r²SCAN", "program": "The DFT code and BoltzTraP2 26.3.1", "known_error": "In our tests on 28 metals, its plasma frequencies missed the measured ones by 13% in the median and were mostly too high, most of all in the magnets Fe and FeSn, at 1.7 and 2.6 times the measured."}, "notes": ["BoltzTraP2 interpolated the bands from 1240 irreducible k-points. The sums over the Fermi surface are at 300 K, without spin–orbit coupling. The plasma frequency is Drude's, unscreened. All electrons are taken to have one mean free path λ, which isn't calculated. Correlations that make electrons heavier are left out."], "caution": "The crystal's structure or ground state is in some doubt; see the notes after the results.", "structure": {"cell": {"a": 8.399}, "sites": [["Ag", "8c", 0.25, 0.25, 0.25], ["Ba", "2a", 0, 0, 0], ["F", "24h", 0, 0.2365, 0.2365]], "relaxed_in": "r²SCAN", "starting_structure": "a calculated one from the Open Quantum Materials Database"}, "values": {"plasma_frequency_eV": 3.63, "rms_fermi_velocity_1e5_m_per_s": 5.27, "resistivity_times_mean_free_path_1e-16_ohm_m2": 20.4}, "ground_state": {"method": "r²SCAN", "program": "dft", "energy_above_hull_meV_per_atom": 32, "magnetic_order": "none"}, "notes_on_the_results": {"notes": ["On their own k-mesh, these sums have 0.32 states per eV and atom at the Fermi level.", "The remaining notes are on the crystal's structure and ground state.", "By the formula's charges, there are holes on its Ag or its anions, which r²SCAN may spread too far. So the real crystal may have moments or a gap, as most other salts with such holes do in our calculations."]}, "run_times": {"this_property": ["r²SCAN single point with band energies (17 atoms, 6×6×6 k-mesh, bands at 20 k-points): 15 s on 4 vCPUs (AMD EPYC).", "r²SCAN single point with band energies, 11 runs (17 atoms, 6×6×6 k-mesh): from 9 s (bands at 35 k-points) to 31 s (bands at 620 k-points) on 16 vCPUs (AMD EPYC), summing to 3.8 min.", "BoltzTraP2, band interpolation and Boltzmann transport, 6 runs (17 atoms): from 3 s (5 bands, 20 irreducible k-points) to 24 s (8 bands, 1,240 irreducible k-points) on 4 vCPUs (AMD EPYC), summing to 43 s.", "Together these used 64 vCPU-minutes."]}}